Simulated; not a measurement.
{"formula": "K2Mn3S4", "space_group": "P2/c", "property": "band gap", "method": {"name": "HSE06, without phonons or spin–orbit coupling", "program": "dft", "known_error": "In our tests on eight chalcogenides of divalent manganese, HSE06 missed the measured gap by 0.3 eV on average, and was about 1 eV too narrow in the one oxide."}, "notes": ["Excitations within a partly filled d shell can absorb light far below this gap.", "Coordinates of k are in the reciprocal axes of the conventional cell.", "The remaining notes are on the crystal's structure and ground state.", "r²SCAN can choose the wrong magnetic order, or give one to a crystal that really has none."], "values": {"band_gap_eV": 3.36, "gap_type": "indirect", "valence_top_at": "zone-boundary point k = (0.5, 0.5, 0)", "conduction_bottom_at": "Γ", "least_direct_gap_eV": 3.45, "least_direct_gap_at": "Γ"}, "structure": {"cell": {"a": 7.211, "b": 5.718, "c": 11.077, "beta": 112.48}, "sites": [["K", "2a", 0, 0, 0], ["K", "2e", 0, 0.4872, 0.25], ["Mn", "2f", 0.5, 0.7504, 0.25], ["Mn", "4g", 0.4994, 0.2499, 0.0134], ["S", "4g", 0.291, 0.0236, 0.8307], ["S", "4g", 0.2912, 0.4756, 0.5653]], "relaxed_in": "r²SCAN", "starting_structure": "a calculated one from the Materials Project"}, "ground_state": {"method": "r²SCAN", "program": "dft", "energy_above_hull_meV_per_atom": 0, "band_gap_eV": 2.13, "magnetic_order": "antiferromagnetic"}, "run_times": {"this_property": ["HSE06 single point with band energies (18 atoms, 18 k-points, bands at 6 k-points, spin-polarised): 76 s on 16 vCPUs (AMD EPYC)."]}}